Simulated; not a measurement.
{"formula": "Cu2InGaTe4", "space_group": "I-42m", "property": "lattice thermal conductivity", "of": {"temperature_K": 300}, "method": {"name": "the phonons' Boltzmann equation with three-phonon, four-phonon and isotope scattering, and wave-like tunnelling between branches, on forces from r²SCAN+rVV10", "program": "The DFT code, phono3py 4.13 and FourPhonon 1.3, with our own scripts for the force constants", "known_error": "In our test of r²SCAN near 300 K on 44 crystals that are bonded in three dimensions, it lay typically 13% above single crystals' measured values and 50% above polycrystals', and one in ten was off by a factor of 2."}, "notes": ["In and Ga are ordered here on sites with like surroundings, over which a real sample may mix them at random. The conductivity is the ordered model's. Scattering by disorder is left out, so the disordered alloy's may be several times lower, above all where it mixes unlike masses.", "The conductivity is a mean over directions, for the perfect lattice as it is at 0 K, whether or not that survives to this temperature.", "The force constants were fitted to the forces in 140 randomly displaced supercells, with Born charges found by perturbation theory with r²SCAN.", "The strongest bonds set the cubic forces' share, which says little of a loosely held atom.", "The carriers' medians are weighted by the heat that each mode carries, and that of the free path needn't be the product of the other two. These medians follow whichever modes still carry the heat, so more scattering can raise them.", "Branches are counted from the lowest at each wavevector.", "The phonons' mesh has 1,210 wavevectors, and a listed mode's share of the heat is that of all its equivalent wavevectors together. The modes nearest Γ also stand for the longer waves that the mesh misses, so their shares, and those of the lowest frequencies, depend on the mesh. The four-phonon rates are sampled at random, so the lifetime and share of a mode that is scattered mostly that way can be far off.", "Tunnelling between branches is in the conductivity, and is left out of the shares of the heat and of the medians.", "The grains' walls are taken to scatter every phonon. The values by axis within one grain have the bulk crystal's tunnelling.", "Wavevectors q are in the reciprocal axes of the conventional cell.", "The values leave out spin–orbit coupling.", "The remaining notes are on the crystal's structure and ground state.", "The ground state's two gaps alone don't show whether spin–orbit coupling has inverted the bands.", "r²SCAN+rVV10 puts Cu's and Ag's filled d levels too high, so such a compound's gap is typically 0.6 to 1.1 eV too narrow, and can close.", "With spin–orbit coupling a gap in r²SCAN+rVV10 is usually too narrow, unless the bands are inverted, so it needn't be nearer the real one than the gap without."], "caution": "Some of these results are doubtful; see the notes after them.", "structure": {"cell": {"a": 6.108, "c": 12.145}, "sites": [["Cu", "4d", 0, 0.5, 0.25], ["In", "2a", 0, 0, 0], ["Ga", "2b", 0, 0, 0.5], ["Te", "8i", 0.2376, 0.2376, 0.3631]], "relaxed_in": "r²SCAN+rVV10", "starting_structure": "a calculated one from the Alexandria database"}, "values": {"conductivity_W_per_m_K": 9.5, "conductivity_by_axis_W_per_m_K": {"a": 10, "b": 10, "c": 8.2}, "isotopically_pure_conductivity_W_per_m_K": 9.7, "conductivity_in_100_nm_grains_W_per_m_K": 4.1, "conductivity_by_axis_within_one_100_nm_grain_W_per_m_K": {"a": 4.5, "b": 4.5, "c": 3.3}, "frequency_below_which_heat_is_carried_in_100_nm_grains_cm-1": {"50%": 46, "90%": 97}, "percent_of_heat_by_the_lowest_three_branches_in_100_nm_grains": 54, "lattice_thermal_diffusivity_mm2_per_s": 6.7, "isochoric_heat_capacity_MJ_per_m3_K": 1.41, "heat_carriers": {"median_free_path_nm": 150, "median_speed_km_per_s": 1.9, "median_lifetime_ps": 81, "percent_of_heat_capacity_that_carries_half_the_heat": 1.0}, "frequency_below_which_heat_is_carried_cm-1": {"50%": 32, "90%": 73}, "percent_of_heat_by_frequency_cm-1": {"0 to 20": 28, "20 to 30": 19, "30 to 40": 19, "40 to 50": 11, "50 to 60": 6, "60 to 70": 6, "70 to 80": 3, "80 to 90": 3, "90 to 100": 1, "over 100": 4}, "percent_of_heat_by_branch": {"1": 29, "2": 26, "3": 22, "4": 3, "5": 2, "6": 4, "7 to 24": 15}, "modes_that_carry_the_most_heat": [{"branch": 3, "at": "q = (1/11, 0, 1/5)", "equivalent_wavevectors": 8, "frequency_cm-1": 29, "speed_km_per_s": 3.7, "lifetime_ps": 140, "percent_of_heat": 4.1}, {"branch": 3, "at": "q = (1/11, 0, 0)", "equivalent_wavevectors": 4, "frequency_cm-1": 18, "speed_km_per_s": 3.5, "lifetime_ps": 290, "percent_of_heat": 4.1}, {"branch": 1, "at": "q = (1/11, 0, 0)", "equivalent_wavevectors": 4, "frequency_cm-1": 11, "speed_km_per_s": 2.2, "lifetime_ps": 650, "percent_of_heat": 3.7}, {"branch": 2, "at": "q = (1/11, 0, 0)", "equivalent_wavevectors": 4, "frequency_cm-1": 12, "speed_km_per_s": 2.2, "lifetime_ps": 630, "percent_of_heat": 3.6}, {"branch": 1, "at": "q = (1/11, 0, 1/5)", "equivalent_wavevectors": 8, "frequency_cm-1": 12, "speed_km_per_s": 1.6, "lifetime_ps": 510, "percent_of_heat": 2.6}, {"branch": 3, "at": "q = (1/11, 1/11, 0)", "equivalent_wavevectors": 4, "frequency_cm-1": 27, "speed_km_per_s": 3.8, "lifetime_ps": 170, "percent_of_heat": 2.4}, {"branch": 3, "at": "q = (1/11, 1/11, 1/5)", "equivalent_wavevectors": 8, "frequency_cm-1": 36, "speed_km_per_s": 3.9, "lifetime_ps": 84, "percent_of_heat": 2.3}, {"branch": 3, "at": "q = (0, 0, 1/5)", "equivalent_wavevectors": 2, "frequency_cm-1": 19, "speed_km_per_s": 3.5, "lifetime_ps": 260, "percent_of_heat": 2.0}], "heat_capacity_weighted_anharmonic_linewidth_percent_of_frequency": 1.3, "cubic_forces_at_classical_thermal_displacements_percent_of_harmonic": 21, "four_phonon_percent_of_heat_carrying_phonons_scattering": 17, "tunnelling_percent_of_conductivity": 1}, "ground_state": {"method": "r²SCAN+rVV10", "program": "dft", "energy_above_hull_meV_per_atom": 4, "magnetic_order": "none"}, "notes_on_the_results": {"notes": ["The conductivity would be 23% higher without four-phonon scattering, and 1% lower in the relaxation-time approximation.", "Our own correction for the longest sound waves, which phono3py's mesh samples poorly, gives 13% of the conductivity.", "By the fitted force constants, the lowest optical mode at Γ is 49 cm⁻¹, moving the atoms mostly perpendicular to c, with 51% of its kinetic energy on Te, 22% on Cu and 22% on In; and the lowest mode of the waves that double the cell, at q = (1/2, 1/2, 0), is 37 cm⁻¹, moving the atoms mostly perpendicular to c, with 62% of its kinetic energy on Te and 38% on Cu. Under 40 cm⁻¹ the fit can be off by tens of cm⁻¹, and can hide a weak instability.", "A separate calculation of its harmonic spectrum, by frozen waves, found no imaginary mode at its own wavevectors."]}, "run_times": {"this_property": ["Drawing of randomly displaced supercells: 1 s on 4 vCPUs (AMD EPYC).", "r²SCAN+rVV10 single point, 144 runs: from 19 s (24 atoms, 32 k-points) to 97 s (40 atoms, 60 k-points) on 16 vCPUs, summing to 79 min.", "r²SCAN DFPT permittivity and Born charges with their ground state (8 atoms, 200 k-points, further k-points of its own for the field's response): 75 s on 16 vCPUs (AMD EPYC).", "phono3py and FourPhonon, phonon Boltzmann transport with three-phonon scattering and randomly sampled four-phonon processes, after a fit of force constants to given forces (8 atoms, 1,210 three-phonon q-points): 2.8 min on 16 vCPUs (Intel Xeon).", "Together these used 22 vCPU-hours."]}}